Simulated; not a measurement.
{"formula": "BaCaZrSnO6", "space_group": "F-43m", "property": "spin–orbit splittings at the band edges", "method": {"name": "r²SCAN with spin–orbit coupling", "program": "dft", "known_error": "In our tests on 11 semiconductors with no atom heavier than tellurium, r²SCAN's split-off energies were typically 5% under the measured ones (in Carrier and Wei, arXiv:cond-mat/0403409), while its gaps are usually too narrow, and its spin splittings have had only one test against measurement (Sakano et al., arXiv:1205.3005)."}, "notes": ["The bands, and so the gap, were made self-consistent with spin–orbit coupling, with no atom moved.", "The remaining notes are on the crystal's structure and ground state.", "The gap in r²SCAN is typically 20 to 30% too narrow, by our tests."], "structure": {"cell": {"a": 8.233}, "sites": [["Ba", "4a", 0, 0, 0], ["Ca", "4b", 0.5, 0.5, 0.5], ["Zr", "4c", 0.25, 0.25, 0.25], ["Sn", "4d", 0.75, 0.75, 0.75], ["O", "24g", 0.5018, 0.25, 0.25]], "relaxed_in": "r²SCAN", "starting_structure": "a calculated one from the Alexandria database"}, "values": {"r²SCAN_gap_without_the_coupling_eV": 4.82, "r²SCAN_gap_with_the_coupling_eV": 4.82, "valence_top_at": "Γ", "conduction_bottom_at": "Γ", "valence_split_off_energy_eV": 0.018, "valence_spin_splitting_meV": 0, "conduction_spin_splitting_meV": 0, "conduction_spin_splitting_coefficient_α_eV_Å": "under 0.05"}, "ground_state": {"method": "r²SCAN", "program": "dft", "energy_above_hull_meV_per_atom": 93, "magnetic_order": "none"}, "notes_on_the_results": {"notes": ["Without the coupling, the valence edge at Γ is a threefold level. With it, the edge there is fourfold, counting spins, and a twofold level lies 18 meV lower, which is the split-off energy.", "Without the coupling, the conduction edge isn't a threefold level that lies clear of the other bands, so it gets no split-off energy.", "Spins at the valence edge: the band's two branches lie within 1 meV of each other. At Γ the level is fourfold, or nearly, so no one linear coefficient describes it.", "Spins at the conduction edge: the band's two branches lie within 1 meV of each other. Near Γ they have no splitting that is linear in k, or one with a coefficient under 0.05 eV Å."]}, "run_times": {"this_property": ["r²SCAN+SOC single point with band energies (10 atoms, 4×4×4 k-mesh, with a search for the band edges over many further k-points): 12 s on 16 vCPUs (AMD EPYC)."]}}